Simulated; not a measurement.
{"formula": "LaRh3", "space_group": "P6_3/mmc", "property": "optical response and colour of a metal", "method": {"name": "r²SCAN", "program": "dft", "known_error": "In our tests on 21 metals, its reflectance near 633 nm missed the measured one by 4 percentage points in the median, but by 19 to 28 in copper, TiN and AuAl₂, and in an earlier test by 38 in VN."}, "notes": ["The spectrum is that of independent particles, without local fields or spin–orbit coupling. The free electrons' damping isn't calculated, but taken as 0.1 eV. The transitions between bands are smeared by 0.1 eV, and their lifetimes, which would smooth peaks and dips, are left out.", "A reflectance is a flat surface's at normal incidence, and the colour is that of its mirror reflection in daylight. They and ε are means over polarisations. The film is free-standing and has that mean ε, and the sunlight is AM1.5G. The sphere is far smaller than the wavelength, and a value for a range is a mean over photon energy.", "r²SCAN misplaces the f levels of La, so the transitions from or to them are unreliable.", "The lowest plasmon is taken as the first energy at which ε₁ rises through zero with an ε₂ under 2, or under 5 if that zero is sharp. The strongest peak of energy loss can lie far higher. Over 8 eV ε₁ often grazes zero, so the plasmon can be many eV wide, and another zero could have counted. Its energy hasn't been tested against measurement."], "values": {"unscreened_plasma_energy_of_free_electrons_eV": 3.58, "least_unscreened_plasma_energy_over_polarisations_eV": 3.33, "polarisation_of_plasmon_and_onset": "across c", "lowest_plasmon_eV": 10.29, "interband_onset_eV": null, "reflectance_percent": {"450 nm": 57, "550 nm": 63, "633 nm": 67, "650 nm": 67}, "permittivity_at_633_nm": {"ε1": -12, "ε2": 31}, "interband_ε2": {"0.5 eV": 87, "0.75 eV": 55, "1 eV": 47, "1.25 eV": 44, "1.5 eV": 43, "2 eV": 28, "3 eV": 17, "5 eV": 8.8}, "plasmonic_quality_−ε1/ε2_at_633_nm": 0.4, "colour_CIELAB": {"L*": 84, "a*": 1, "b*": 6, "C*": 6}, "sunlight_absorbed_by_an_opaque_piece_percent": 35, "daylight_through_a_10_nm_film_percent": 18, "width_of_hyperbolic_range_eV": 0.0, "absorption_of_a_small_sphere_in_water_um2_per_um3": {"400 to 700 nm": 13, "700 to 1350 nm": 3.4}, "mean_interband_ε2_from_800_to_2500_nm": 51}, "structure": {"cell": {"a": 5.318, "c": 17.702}, "sites": [["La", "2c", "1/3", "2/3", 0.25], ["La", "4f", "1/3", "2/3", 0.0429], ["Rh", "2a", 0, 0, 0], ["Rh", "2b", 0, 0, 0.25], ["Rh", "2d", "1/3", "2/3", 0.75], ["Rh", "12k", 0.1665, 0.333, 0.6286]], "relaxed_in": "r²SCAN", "starting_structure": "a calculated one from the Materials Project"}, "ground_state": {"method": "r²SCAN", "program": "dft", "energy_above_hull_meV_per_atom": 0, "magnetic_order": "none"}, "notes_on_the_results": {"notes": ["The free electrons' plasma energy is 3.58 eV (3.7 across c and 3.3 along c). The plasmon is given for light polarised across c, where the crystal conducts best. With the transitions between bands, the lowest plasmon lies at 10.29 eV, where that polarisation's ε₁ rises through zero and ε₂, with the free electrons' part, is 0.79.", "For light polarised across c, the ε₂ of the transitions between bands is already over 1 at 0.3 eV, the lowest energy that is looked at, so no onset is given. A clear window, in which it stays under 1 just above the plasmon, is looked for only where the plasmon lies under 5 eV.", "At 633 nm, by axis, ε is −7.7 + 27i across c and −22 + 38i along c. Depending on the polarisation, it reflects 64% across c and 74% along c, a contrast of 10 points.", "The absorption of a small sphere of it in water has no strong, clear peak between 0.5 and 5 eV, but rises to 61 μm² per μm³ by 5 eV. The sphere's plasmon needs ε₁ near −3.5 and a small ε₂.", "From 1.02 eV to 1.55 eV, ε₁ is negative for one polarisation and positive for another. But to count as hyperbolic it has to be larger in size than ε₂ in both, and no such range is 0.05 eV wide. Within that stretch it comes nearest at 1.46 eV, where ε is −5.3 + 41i across c and 6.0 + 48i along c."]}, "run_times": {"this_property": ["r²SCAN single point with independent-particle optics (24 atoms, 192 k-points, 478 bands, k·p interpolation between the k-points): 2.7 min on 16 vCPUs (Intel Xeon)."]}}